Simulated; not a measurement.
{"formula": "SrTc2O8", "space_group": "R-3", "property": "phonon spectrum", "method": {"name": "harmonic phonons by finite displacements in r²SCAN", "program": "The DFT code for the forces and phonopy 4.13 for the interpolation, with our own scripts for the force constants and sums", "known_error": "In our tests of r²SCAN on insulators without moments, the highest optical frequency at Γ, without any longitudinal shift, was typically 1.3% from the measured one (91 crystals) and the entropy at 298 K 1.2% (62), with nine in ten within about 6 and 4%, but one soft polar mode was 30% too low."}, "notes": ["The force constants are from frozen waves at 4 distinct wavevectors, on a superlattice that is at least 11 Å across.", "The LO–TO splitting is from Born charges and ε∞ found by perturbation theory with r²SCAN.", "The optical frequencies at Γ are without the shift of the longitudinal modes.", "The sums over the modes are given whether or not the crystal survives to each temperature, and leave out anharmonicity and thermal expansion.", "An instability between the calculated wavevectors could be missed, as could a weak one to a uniform strain.", "The Debye temperature is that of a Debye spectrum with the same mean frequency, and can lie far from the usual one, which rests on the sound waves.", "The dispersion's lines are in the reciprocal axes of the conventional cell, and run from Γ up to the wave that doubles the primitive cell. A point with * is interpolated, which is least sure for the lowest branches, and can make a real mode imaginary. At ζ = 0 the longitudinal modes have their shift for that direction.", "Wavevectors q are in the reciprocal axes of the conventional cell.", "The remaining notes are on the crystal's structure and ground state.", "The gap in r²SCAN is typically 20 to 30% too narrow, by our tests."], "structure": {"cell": {"a": 7.022, "c": 12.597}, "sites": [["Sr", "3a", 0, 0, 0], ["Tc", "6c", 0, 0, 0.337], ["O", "6c", 0, 0, 0.201], ["O", "18f", 0.0605, 0.2534, 0.6164]], "relaxed_in": "r²SCAN", "starting_structure": "a calculated one from the Alexandria database"}, "values": {"has_imaginary_modes": false, "highest_frequency_cm-1": 988, "optical_frequencies_at_gamma_cm-1": [73, 73, 82, 82, 100, 134, 134, 146, 146, 148, 155, 184, 317, 317, 324, 324, 336, 355, 355, 373, 373, 373, 907, 909, 909, 914, 920, 920, 960, 963], "highest_longitudinal_frequency_at_gamma_cm-1": 988, "frequencies_at_zone_boundary_cm-1": {"q = (0, 0, 3/2)": [28, 28, 74, 94, 94, 97, 97, 98, 139, 139, 139, 152, 152, 160, 179, 311, 311, 322, 322, 351, 351, 359, 365, 367, 367, 914, 914, 920, 920, 948, 950, 959, 963], "q = (1/2, 0, 1/2)": [41, 52, 59, 72, 77, 93, 94, 95, 117, 120, 143, 150, 160, 173, 182, 316, 325, 328, 329, 338, 349, 349, 370, 379, 381, 891, 905, 914, 919, 930, 960, 962, 983], "q = (0, 1/2, 1)": [50, 69, 72, 76, 79, 95, 98, 101, 108, 124, 143, 143, 165, 174, 176, 310, 323, 328, 330, 335, 340, 359, 364, 378, 381, 898, 905, 917, 927, 937, 956, 959, 980]}, "dispersion_cm-1": {"(ζ, 0, 0)": {"ζ = 0": [0, 0, 0, 73, 73, 82, 83, 100, 134, 146, 146, 148, 155, 177, 184, 317, 324, 324, 330, 336, 355, 358, 373, 373, 373, 907, 909, 909, 914, 920, 960, 963, 982], "ζ = 3/4*": [39, 46, 67, 73, 87, 88, 92, 105, 119, 128, 147, 154, 156, 167, 182, 314, 318, 325, 326, 343, 347, 353, 369, 373, 376, 900, 909, 921, 927, 930, 955, 960, 978], "ζ = 3/2": [50, 69, 72, 76, 79, 95, 98, 101, 108, 124, 143, 143, 165, 174, 176, 310, 323, 328, 330, 335, 340, 359, 364, 378, 381, 898, 905, 917, 927, 937, 956, 959, 980]}, "(ζ, ζ, 0)": {"ζ = 0": [0, 0, 0, 73, 73, 82, 83, 100, 134, 146, 146, 148, 155, 177, 184, 317, 324, 324, 330, 336, 355, 358, 373, 373, 373, 907, 909, 909, 914, 920, 960, 963, 982], "ζ = 1/3*": [32, 62, 69, 75, 87, 91, 93, 104, 107, 129, 136, 150, 167, 171, 176, 308, 327, 329, 333, 334, 341, 356, 370, 374, 385, 891, 910, 918, 923, 930, 958, 959, 981], "ζ = 1/2": [50, 69, 72, 76, 79, 95, 98, 101, 108, 124, 143, 143, 165, 174, 176, 310, 323, 328, 330, 335, 340, 359, 364, 378, 381, 898, 905, 917, 927, 937, 956, 959, 980]}, "(0, 0, ζ)": {"ζ = 0": [0, 0, 0, 73, 73, 82, 82, 100, 134, 134, 146, 146, 155, 180, 185, 317, 317, 324, 324, 337, 355, 355, 373, 373, 373, 909, 909, 914, 920, 920, 955, 963, 988], "ζ = 3/4*": [33, 33, 61, 75, 75, 82, 93, 93, 135, 135, 150, 150, 150, 171, 183, 315, 315, 323, 323, 345, 353, 353, 370, 370, 374, 912, 912, 920, 920, 921, 955, 961, 983], "ζ = 3/2": [28, 28, 74, 94, 94, 97, 97, 98, 139, 139, 139, 152, 152, 160, 179, 311, 311, 322, 322, 351, 351, 359, 365, 367, 367, 914, 914, 920, 920, 948, 950, 959, 963]}}, "density_of_states": {"bin_width_cm-1": 50, "percent_of_modes": [4, 18, 13, 11, 0, 0, 18, 12, 0, 0, 0, 0, 0, 0, 0, 0, 0, 2, 13, 9]}, "mean_frequency_cm-1": 381, "mean_frequency_by_element_cm-1": {"Sr": 120, "Tc": 295, "O": 435}, "debye_temperature_of_the_mean_frequency_K": 731, "widest_gap_cm-1": 505, "branch_groups": [{"branches": 15, "range_cm-1": [0, 186], "kinetic_energy_percent": {"O": 55, "Tc": 26, "Sr": 20}}, {"branches": 10, "range_cm-1": [307, 385], "kinetic_energy_percent": {"O": 90}}, {"branches": 8, "range_cm-1": [890, 988], "kinetic_energy_percent": {"O": 85, "Tc": 15}}], "zero_point_energy_meV_per_atom": 70.8, "vibrational_free_energy_meV_per_atom": {"50 K": 70, "100 K": 67, "200 K": 53, "298 K": 31, "600 K": -71, "1000 K": -259}, "vibrational_entropy_J_per_K_mol_atoms": {"50 K": 3.3, "100 K": 8.8, "200 K": 17.9, "298 K": 24.7, "600 K": 39.1, "1000 K": 51.0}, "isochoric_heat_capacity_J_per_K_mol_atoms": {"50 K": 5.6, "100 K": 10.4, "200 K": 15.7, "298 K": 18.5, "600 K": 22.4, "1000 K": 23.9}, "isochoric_specific_heat_at_298_K_J_per_g_K": 0.493, "mean_on_site_force_constant_N_per_m": {"Sr": 86, "Tc": 1136, "O": 281}, "rms_displacement_along_one_axis_at_298_K_Å": {"Sr": 0.117, "Tc": 0.118, "O": 0.155}, "rms_displacement_along_one_axis_at_0_K_Å": {"Sr": 0.045, "Tc": 0.042, "O": 0.072}, "rms_displacement_by_axis_at_298_K_Å": {"Sr": {"c": 0.127, "perpendicular to c": 0.112}, "Tc": {"c": 0.123, "perpendicular to c": 0.115}, "O": {"c": 0.166, "perpendicular to c": 0.149}}}, "ground_state": {"method": "r²SCAN", "program": "dft", "energy_above_hull_meV_per_atom": 0, "magnetic_order": "none"}, "notes_on_the_results": {"notes": ["The zone's boundary is listed only where a wave doubles the cell. The softest mode there has 41% of its kinetic energy on Tc, 32% on O and 27% on Sr, and moves the atoms mostly perpendicular to c.", "The remaining notes are on the crystal's structure and ground state.", "The crystal's relaxation began in space group P-1 with 11 atoms in the primitive cell, and ended within 0.03 Å of the higher symmetry of space group R-3."]}, "run_times": {"this_property": ["r²SCAN single point, 56 runs: from 4 s (11 atoms, 4×4×4 k-mesh) to 16 s (22 atoms, 32 k-points) on 4 vCPUs (AMD EPYC), summing to 11 min.", "r²SCAN DFPT permittivity and Born charges with their ground state (11 atoms, 60 k-points, further k-points of its own for the field's response): 9 s on 16 vCPUs (AMD EPYC).", "phonopy, phonon spectrum and thermal properties from given force constants (11 atoms): 5 s on 4 vCPUs (Intel Xeon).", "phonopy, phonon density of states from given force constants (11 atoms): 2 s on 4 vCPUs (Intel Xeon).", "phonopy, phonon dispersion from given force constants (11 atoms): 1 s on 4 vCPUs (Intel Xeon).", "Together these used 49 vCPU-minutes."]}}